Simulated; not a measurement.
{"formula": "YFeTeO6", "space_group": "P-31c", "property": "phonon spectrum", "method": {"name": "harmonic phonons by finite displacements in r²SCAN+U", "program": "The DFT code for the forces and phonopy 4.13 for the interpolation, with our own scripts for the force constants and sums", "known_error": "In our tests of r²SCAN on magnetic insulators, mostly with a U, the highest optical frequency at Γ, without any longitudinal shift, was typically 1% from the measured one and at worst 35% (17 crystals), and the entropy, which lacks the spins' part, up to 22% too low (4)."}, "notes": ["The force constants are from frozen waves at 6 distinct wavevectors, on a superlattice that is at least 10 Å across.", "Its magnetic state has less symmetry than its space group, as has any distortion that comes with it, which can split modes, and where it makes two kinds of one named point, the softer is listed.", "The LO–TO splitting is from Born charges and ε∞ found by perturbation theory with PBEsol+U, on the crystal as relaxed in PBEsol+U, with a U of 3.5 eV on Fe, so the longitudinal modes and the highest frequency are less sure than the rest.", "The sums over the modes are given whether or not the crystal survives to each temperature, and leave out anharmonicity, thermal expansion and the spins' part.", "An instability between the calculated wavevectors could be missed, as could a weak one to a uniform strain.", "The Debye temperature is that of a Debye spectrum with the same mean frequency, and can lie far from the usual one, which rests on the sound waves.", "The dispersion's lines are in the reciprocal axes of the conventional cell, and run from Γ up to the wave that doubles the primitive cell. A point with * is interpolated, which is least sure for the lowest branches, and can make a real mode imaginary. At ζ = 0 the longitudinal modes have their shift for that direction. The moments make some equivalent directions unlike. Each line is only one of those, and its indices don't say which.", "The values leave out spin–orbit coupling.", "The remaining notes are on the crystal's structure and ground state.", "In our tests on oxides, the gap in r²SCAN with a U missed measured ones by 0.5 eV on average, and was about as often too wide as too narrow.", "r²SCAN+U can choose the wrong magnetic order, or give one to a crystal that really has none."], "values": {"has_imaginary_modes": false, "highest_frequency_cm-1": 731, "optical_frequencies_at_gamma_cm-1": [106, 106, 142, 142, 142, 150, 150, 174, 174, 175, 211, 211, 232, 250, 250, 294, 300, 300, 316, 316, 321, 339, 339, 340, 344, 344, 374, 406, 406, 424, 424, 464, 479, 479, 489, 489, 517, 577, 577, 583, 590, 596, 596, 616, 660, 660, 670, 671, 718, 720, 730], "frequencies_at_zone_boundary_cm-1": {"M": [61, 95, 98, 109, 135, 140, 141, 146, 151, 154, 170, 193, 194, 212, 228, 237, 246, 249, 269, 288, 288, 288, 301, 305, 311, 324, 337, 344, 373, 381, 441, 451, 451, 455, 457, 462, 478, 481, 511, 516, 585, 597, 615, 617, 619, 620, 624, 632, 658, 660, 712, 714, 717, 720], "A": [65, 65, 65, 65, 95, 95, 153, 153, 164, 164, 164, 164, 227, 227, 230, 230, 230, 230, 309, 309, 309, 309, 309, 309, 342, 342, 342, 342, 363, 363, 414, 414, 414, 414, 484, 484, 485, 485, 522, 522, 586, 586, 586, 586, 587, 587, 666, 666, 666, 666, 719, 719, 730, 730], "L": [96, 96, 99, 99, 122, 122, 144, 144, 161, 161, 176, 176, 200, 200, 230, 230, 253, 253, 283, 283, 288, 288, 301, 301, 316, 317, 341, 341, 378, 378, 446, 446, 451, 452, 463, 463, 482, 482, 510, 510, 592, 592, 613, 613, 622, 622, 624, 624, 663, 663, 712, 712, 719, 719]}, "dispersion_cm-1": {"(ζ, 0, 0)": {"ζ = 0": [0, 0, 0, 106, 106, 142, 142, 142, 150, 150, 174, 175, 193, 211, 212, 232, 250, 250, 294, 300, 316, 316, 321, 333, 339, 340, 340, 344, 344, 374, 406, 423, 424, 437, 464, 479, 489, 489, 517, 559, 577, 583, 590, 596, 596, 608, 616, 660, 670, 671, 718, 720, 720, 730], "ζ = 1/4*": [59, 78, 88, 112, 121, 129, 133, 150, 150, 163, 170, 172, 183, 209, 219, 223, 240, 251, 282, 301, 306, 307, 313, 321, 325, 338, 340, 344, 363, 371, 429, 430, 437, 449, 458, 476, 482, 493, 498, 539, 590, 591, 602, 603, 608, 614, 618, 648, 665, 665, 716, 719, 720, 720], "ζ = 1/2": [61, 95, 98, 109, 135, 140, 141, 146, 151, 154, 170, 193, 194, 212, 228, 237, 246, 249, 269, 288, 288, 288, 301, 305, 311, 324, 337, 344, 373, 381, 441, 451, 451, 455, 457, 462, 478, 481, 511, 516, 585, 597, 615, 617, 619, 620, 624, 632, 658, 660, 712, 714, 717, 720]}, "(ζ, ζ, 0)": {"ζ = 0": [0, 0, 0, 106, 106, 142, 142, 142, 150, 150, 174, 175, 193, 211, 212, 232, 250, 250, 294, 300, 316, 316, 321, 333, 339, 340, 340, 344, 344, 374, 406, 423, 424, 437, 464, 479, 489, 489, 517, 559, 577, 583, 590, 596, 596, 608, 616, 660, 670, 671, 718, 720, 720, 730], "ζ = 1/3*": [98, 98, 120, 120, 127, 132, 134, 134, 159, 159, 162, 168, 213, 217, 217, 227, 251, 251, 274, 274, 292, 292, 315, 315, 317, 317, 327, 327, 376, 383, 444, 444, 456, 456, 462, 462, 465, 485, 511, 511, 603, 608, 608, 612, 616, 616, 623, 623, 664, 664, 711, 714, 718, 718], "ζ = 1/2": [61, 95, 98, 109, 135, 140, 141, 146, 151, 154, 170, 193, 194, 212, 228, 237, 246, 249, 269, 288, 288, 288, 301, 305, 311, 324, 337, 344, 373, 381, 441, 451, 451, 455, 457, 462, 478, 481, 511, 516, 585, 597, 615, 617, 619, 620, 624, 632, 658, 660, 712, 714, 717, 720]}, "(0, 0, ζ)": {"ζ = 0": [0, 0, 0, 106, 106, 142, 142, 142, 150, 157, 174, 174, 210, 211, 211, 232, 250, 250, 300, 300, 315, 316, 316, 321, 339, 339, 340, 344, 344, 374, 406, 406, 423, 424, 479, 479, 489, 489, 517, 525, 577, 577, 583, 590, 596, 596, 660, 660, 670, 671, 718, 719, 720, 730], "ζ = 1/4*": [33, 33, 51, 92, 92, 129, 151, 151, 151, 156, 171, 171, 216, 216, 216, 233, 244, 244, 303, 303, 312, 313, 314, 314, 340, 340, 343, 343, 350, 372, 408, 409, 421, 421, 480, 481, 488, 488, 519, 524, 579, 580, 584, 589, 593, 593, 662, 662, 669, 669, 718, 719, 724, 731], "ζ = 1/2": [65, 65, 65, 65, 95, 95, 153, 153, 164, 164, 164, 164, 227, 227, 230, 230, 230, 230, 309, 309, 309, 309, 309, 309, 342, 342, 342, 342, 363, 363, 414, 414, 414, 414, 484, 484, 485, 485, 522, 522, 586, 586, 586, 586, 587, 587, 666, 666, 666, 666, 719, 719, 730, 730]}}, "density_of_states": {"bin_width_cm-1": 40, "percent_of_modes": [0, 2, 6, 9, 7, 6, 5, 10, 7, 4, 3, 9, 5, 1, 4, 9, 5, 6, 2]}, "mean_frequency_cm-1": 381, "mean_frequency_by_element_cm-1": {"Y": 168, "Fe": 259, "Te": 259, "O": 457}, "debye_temperature_of_the_mean_frequency_K": 730, "widest_gap_cm-1": 18, "branch_groups": [{"branches": 30, "range_cm-1": [0, 391], "kinetic_energy_percent": {"O": 47, "Y": 20, "Fe": 18, "Te": 16}}, {"branches": 10, "range_cm-1": [406, 559], "kinetic_energy_percent": {"O": 88}}, {"branches": 10, "range_cm-1": [577, 671], "kinetic_energy_percent": {"O": 94}}, {"branches": 4, "range_cm-1": [679, 731], "kinetic_energy_percent": {"O": 94}}], "zero_point_energy_meV_per_atom": 70.8, "vibrational_free_energy_meV_per_atom": {"50 K": 71, "100 K": 69, "200 K": 62, "298 K": 47, "600 K": -34, "1000 K": -195}, "vibrational_entropy_J_per_K_mol_atoms": {"50 K": 0.9, "100 K": 3.9, "200 K": 11.2, "298 K": 17.7, "600 K": 32.5, "1000 K": 44.6}, "isochoric_heat_capacity_J_per_K_mol_atoms": {"50 K": 2.3, "100 K": 6.9, "200 K": 14.3, "298 K": 18.5, "600 K": 22.9, "1000 K": 24.2}, "isochoric_specific_heat_at_298_K_J_per_g_K": 0.452, "mean_on_site_force_constant_N_per_m": {"Y": 177, "Fe": 271, "Te": 754, "O": 226}, "rms_displacement_along_one_axis_at_298_K_Å": {"Y": 0.069, "Fe": 0.069, "Te": 0.056, "O": 0.078}, "rms_displacement_along_one_axis_at_0_K_Å": {"Y": 0.036, "Fe": 0.039, "Te": 0.028, "O": 0.054}, "rms_displacement_by_axis_at_298_K_Å": {"Y": {"c": 0.062, "perpendicular to c": 0.072}, "Fe": {"c": 0.083, "perpendicular to c": 0.061}, "Te": {"c": 0.061, "perpendicular to c": 0.053}, "O": {"c": 0.081, "perpendicular to c": 0.076}}}, "structure": {"cell": {"a": 5.164, "c": 9.707}, "sites": [["Y", "2b", 0, 0, 0], ["Fe", "2c", "1/3", "2/3", 0.25], ["Te", "2d", "2/3", "1/3", 0.25], ["O", "12i", 0.0146, 0.3679, 0.6393]], "relaxed_in": "r²SCAN+U (U = 2.5 eV on Fe)", "starting_structure": "a guess, made by putting other elements into another crystal's structure, and relaxing or resizing it with learned potentials"}, "ground_state": {"method": "r²SCAN+U", "program": "dft", "energy_above_hull_meV_per_atom": 0, "magnetic_order": "antiferromagnetic"}, "notes_on_the_results": {"notes": ["The optical frequencies at Γ are without the shift of the longitudinal modes, which takes none above the highest.", "The zone's boundary is listed only where a wave doubles the cell. The softest mode there has 48% of its kinetic energy on Y, 21% on Te, 18% on Fe and 14% on O. Y moves furthest.", "The forces are those of its calculated antiferromagnetic order at 0 K."]}, "run_times": {"this_property": ["r²SCAN+U single point, 134 runs (spin-polarised): from 26 s (36 atoms, 32 k-points) to 1.9 min (72 atoms, 16 k-points) on 16 vCPUs, summing to 2.0 h.", "PBEsol+U single point (36 atoms, 24 k-points, spin-polarised): 29 s on 4 vCPUs (AMD EPYC).", "PBEsol+U single point (36 atoms, 90 k-points, spin-polarised): 28 s on 16 vCPUs (AMD EPYC).", "PBEsol+U relaxation (36 atoms, 24 k-points, spin-polarised, 5 steps): 22 s on 16 vCPUs (AMD EPYC).", "PBEsol+U single point with band energies, 3 runs (36 atoms, 90 k-points, spin-polarised): from 49 s (bands at 47 k-points) to 57 s (bands at 59 k-points) on 16 vCPUs (AMD EPYC), summing to 2.7 min.", "PBEsol+U DFPT permittivity and Born charges with their ground state (36 atoms, 45 k-points, further k-points of its own for the field's response, spin-polarised): 3.2 min on 16 vCPUs (AMD EPYC).", "phonopy, phonon spectrum and thermal properties from given force constants (18 atoms): 9 s on 4 vCPUs (AMD EPYC).", "phonopy, phonon density of states from given force constants (18 atoms): 5 s on 4 vCPUs (AMD EPYC).", "phonopy, phonon dispersion from given force constants (18 atoms): 1 s on 4 vCPUs (AMD EPYC).", "Together these used 34 vCPU-hours."]}}